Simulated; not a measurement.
{"property": "how strain changes a hop's barrier", "host": "bixbyite In2O3", "formula": "In2O3", "defect": "Sn on a site of In paired with a vacancy of In", "symbol": "Sn_In–v_In", "method": "Plane-wave PAW DFT, in a supercell of 160 sites with one k-point away from Γ, Gaussian smearing of 0.01 eV and no symmetry, at 0 K and without vibrations, dispersion or spin–orbit coupling. The starts are the lowest form and the highest saddle of the lowest path for long-range travel that a search with elastic bands had found in r²SCAN, without strain and with an older build. That path keeps the vacancy within 5.0 Å of the guest. r²SCAN relaxed the atoms to 0.005 eV/Å without strain, and to 0.01 at each strain of the series. The saddle, to twice those forces, came from a minimum-mode search that tested its curvature and order once but not its ends, and was mostly followed by relaxations across that mode and our own Newton steps along it. HSE06 and PBEsol each moved the atoms again, without strain. Each method has its own lattice and elastic constants, and its cutoff's middle is 570 eV in r²SCAN, 510 eV in HSE06 and 510 eV in PBEsol. Each relaxed cell was searched for lower electronic states. A strained one starts from the unstrained structure and magnetic order, so another form may come lower under strain. Dipoles come from the stress less the perfect supercell's, averaged over the defect's own symmetry. Charged formation energies have Kumagai and Oba's correction, with r²SCAN's static permittivity and its slope in the strain. Their dipoles take the band edge's own slope, in place of the program's estimated offset. A barrier is a plain difference of energies.", "known_error": "This kind missed its check against measurements. The main methods missed five measured migration volumes, all small, by 93% of their mean size on average. Only one was in a host with a gap, germanium, where r²SCAN has the right sign but over twice the size. No saddle's anisotropy was checked. A migration volume can depend on the supercell's size, mostly in oxides and Ge. In r²SCAN a larger supercell changed 13 of 77 migration volumes by over 10% and 0.5 Å³, with a median of 19% among those. Ten of them were among the 32 in oxides, and two among the five in Ge.", "definitions": "Strain and stress are positive in tension. The conventional cell's a lies along x and its b in the plane of x and y, and tensors are listed as xx, yy, zz, yz, xz and xy. The elastic dipole is minus the formation energy's slope in the strain, with the atoms' chemical potentials fixed. The relaxation volume is that energy's slope in the pressure, where 1 Å³ is 6.24 meV/GPa. It's the crystal's change of volume at a fixed number of sites. An atom's listed neighbours are only its nearest, and may leave out bonds that are over about a tenth longer. So these volumes and the series leave out the new site that a vacancy's atom may take elsewhere, which its formation volume and enthalpy would include. A charged defect's values depend on where its electrons go, and have the Fermi level tied to the valence band's top unless they name the conduction band. Where a strain splits either edge, dipoles and slopes take its mean. The barrier is the saddle's energy over the lowest form's, which needn't lie beside it, and leaves out the defect's formation. The migration dipole is the saddle's less the mean over the lowest form's orientations, and a positive migration volume means that pressure raises the barrier. Under biaxial strain the crystal is a film on the named plane with a free face, and under uniaxial stress a bar along the named direction with free sides, both by linear elasticity. Slopes are for the printed orientation under each equivalent plane or direction. The series takes at each sign the one that lowers the energy most, as if the defect could turn, and does so for the form and the saddle separately, so it gives the easiest copy of this hop, which needn't be enough for long-range travel. The barrier's slopes hold only while a strain splits the lowest form's orientations by less than kT.", "notes": ["Another saddle on the path lay within 0.15 eV of this one, and could become the highest under strain.", "Another form lay within 0.15 eV of the lowest, and could fall below it under strain.", "This charge needn't be the stable one at a given Fermi level."], "host_crystal": {"space_group": "Ia-3", "a_b_c_Å": {"r²SCAN": [10.157, 10.157, 10.157], "HSE06": [10.139, 10.139, 10.139], "PBEsol": [10.161, 10.161, 10.161]}, "volume_per_atom_Å3": {"r²SCAN": 13.1, "HSE06": 13.03, "PBEsol": 13.11}, "bulk_modulus_GPa": {"r²SCAN": 169, "HSE06": 171, "PBEsol": 159}, "elastic_constants_in_r²SCAN_GPa": {"C11": 254, "C12": 127, "C44": 65}, "band_gap_eV": {"r²SCAN": 1.67, "HSE06": 2.64, "PBEsol": 1.04}, "gap_under_pressure_meV_per_GPa": {"r²SCAN": 33.7, "HSE06": 37.1, "PBEsol": 33.1}}, "lowest_form": {"charge": -2, "net_spin_μB": 0, "structure_in_r²SCAN": {"point_group_within_0.1_Å": "1", "in_words": "One Sn has 6 O at 2.00 to 2.20 Å, and lies on a site of In, which in the perfect crystal has 6 neighbours at a mean 2.19 Å. A site of In, which in the perfect crystal has 6 neighbours at a mean 2.18 Å, is empty, with 6 O at 2.41 to 2.52 Å from its middle. The host's other largest moves are O by 0.37 Å.", "nearest_atoms_Å": ["Sn 1.26 0.01 -1.08", "O -0.04 -1.44 -0.60", "O 0.24 1.47 -0.07", "O 2.38 -0.91 -2.59", "O 0.22 0.88 -2.67", "O 2.87 1.27 -0.41", "O 2.49 -1.36 0.11", "O 0.33 -1.15 2.53", "O -2.85 1.13 -0.37", "O -2.41 1.45 2.68", "O -2.73 -1.61 2.24"]}, "Bader_charges_and_volumes_in_r²SCAN": "Sn +2.53 e and 10.8 Å³; the perfect host's In +1.96 e and 12.3 Å³; the perfect host's O -1.30 e and 13.6 Å³", "elastic_dipole_eV": {"r²SCAN": [3.9, 2.6, 2.8, 2.2, 1.4, 2.7], "HSE06": [5.0, 3.7, 4.1, 2.0, 1.1, 2.6], "PBEsol": [3.4, 2.3, 2.6, 1.8, 1.2, 2.4]}, "relaxation_volume_Å3": {"r²SCAN": 2.9, "HSE06": 4.0, "PBEsol": 2.8}, "relaxation_volume_with_the_Fermi_level_at_the_conduction_band_Å3": {"r²SCAN": -7.9, "HSE06": -7.9, "PBEsol": -7.8}}, "saddle": {"charge": -2, "net_spin_μB": 0, "structure_in_r²SCAN": {"point_group_within_0.1_Å": "1", "in_words": "One Sn lies between the sites, with 4 O at 1.91 to 2.08 Å. A site of In, which in the perfect crystal has 6 neighbours at a mean 2.19 Å, is empty, with 3 O at 2.10 to 2.17 Å and 3 O at 2.35 to 2.44 Å from its middle. A site of In, which in the perfect crystal has 6 neighbours at a mean 2.19 Å, is empty, with 1 O at 2.00 Å, 1 O at 2.25 Å and 4 O at 2.45 to 2.50 Å from its middle. The host's other largest moves are O by 0.75 Å and O by 0.31 Å.", "nearest_atoms_Å": ["Sn 0.44 -0.10 0.23", "O -1.42 -0.40 -0.11", "O 1.00 1.81 -0.20", "O 1.14 -1.93 -0.25", "O 1.52 0.12 2.00", "O 1.25 0.07 -2.46", "O -1.28 0.39 2.50", "O -1.74 -2.65 2.21", "O 1.28 -2.79 2.64", "O -1.30 3.06 -3.02", "O -1.75 -0.02 -3.15", "O -1.79 2.64 0.03"]}, "Bader_charges_and_volumes_in_r²SCAN": "Sn +2.42 e and 12.6 Å³", "elastic_dipole_eV": {"r²SCAN": [10.1, -1.2, 4.6, 3.2, 0.7, -0.5], "HSE06": [12.0, 0.6, 6.6, 3.2, 0.1, -0.6], "PBEsol": [8.9, -1.3, 3.6, 2.9, 1.0, -0.4]}, "relaxation_volume_Å3": {"r²SCAN": 4.3, "HSE06": 6.0, "PBEsol": 3.7}, "relaxation_volume_with_the_Fermi_level_at_the_conduction_band_Å3": {"r²SCAN": -6.5, "HSE06": -5.9, "PBEsol": -6.9}}, "hop": {"largest_moves_between_its_ends": "Sn by (0.4, 0.3, -1.0) Å", "barrier_eV": {"r²SCAN": 2.77, "HSE06": 2.78, "PBEsol": 2.61}, "migration_dipole_eV": {"r²SCAN": [7.1, -4.3, 1.5, 3.2, 0.7, -0.5], "HSE06": [7.8, -3.6, 2.3, 3.2, 0.1, -0.6], "PBEsol": [6.2, -4.0, 0.8, 2.9, 1.0, -0.4]}, "migration_volume_Å3": {"r²SCAN": 1.4, "HSE06": 2.0, "PBEsol": 1.0}, "slopes_of_the_barrier": {"meV_per_%_of_biaxial_strain": {"(0 0 1)": {"r²SCAN": -13, "HSE06": -19, "PBEsol": -13}, "(0 1 0)": {"r²SCAN": -128, "HSE06": -137, "PBEsol": -111}, "(1 0 0)": {"r²SCAN": 98, "HSE06": 89, "PBEsol": 94}}, "meV_per_%_of_strain_under_uniaxial_stress": {"[1 1 0]": {"r²SCAN": 2, "HSE06": 2, "PBEsol": 1}, "[1 -1 0]": {"r²SCAN": -11, "HSE06": -15, "PBEsol": -10}, "[1 0 -1]": {"r²SCAN": -34, "HSE06": -45, "PBEsol": -24}, "[1 0 1]": {"r²SCAN": -54, "HSE06": -47, "PBEsol": -50}, "[0 1 -1]": {"r²SCAN": 75, "HSE06": 73, "PBEsol": 71}, "[0 1 1]": {"r²SCAN": -8, "HSE06": -13, "PBEsol": -7}}}, "classical_rates_with_an_assumed_prefactor_of_1e13_per_s": {"at_400_°C": {"log10_of_hops_per_s": {"r²SCAN": -7.7, "HSE06": -7.8, "PBEsol": -6.6}, "factor_at_1_GPa_of_pressure": {"r²SCAN": 0.86, "HSE06": 0.8, "PBEsol": 0.9}, "range_of_the_methods_in_decades": 1.2}}}, "agreement_of_the_methods": "Each of the defect's volumes and slopes has 3 methods. Of the 13 that aren't close to zero, they agree on every sign, and their range is a median 30% of the largest size.", "series_in_r²SCAN": {"hydrostatic_pressure": {"volume_change_%": [-1.5, 0.0, 1.5], "pressure_GPa": [2.63, 0.0, -2.44], "lowest_form": {"mean_distance_from_Sn_to_its_6_nearest_O_Å": [2.089, 2.098, 2.107], "mean_distance_from_an_empty_site_of_In_to_its_neighbours_Å": [2.42, 2.452, 2.484]}, "saddle": {"mean_distance_from_Sn_to_its_4_nearest_O_Å": [2.01, 2.012, 2.015], "mean_distance_from_an_empty_site_of_In_to_its_neighbours_Å": [2.29, 2.312, 2.333]}, "barrier_eV": [2.782, 2.766, 2.74]}, "biaxial_strain_on_(0 0 1)_unless_another_is_named": {"strain_%": [-2.0, -1.0, 0.0, 1.0, 2.0], "stress_GPa": [-5.35, -2.6, 0.0, 2.47, 4.81], "volume_change_per_unit_strain": 1.0, "lowest_form": {"plane": ["(1 0 0)", "(1 0 0)", null, "(0 1 0)", "(0 1 0)"], "mean_distance_from_Sn_to_its_6_nearest_O_Å": [2.082, 2.09, 2.098, 2.102, 2.107], "mean_distance_from_an_empty_site_of_In_to_its_neighbours_Å": [2.415, 2.433, 2.452, 2.476, 2.5]}, "saddle": {"plane": ["(1 0 0)", "(1 0 0)", null, "(0 1 0)", "(0 1 0)"], "mean_distance_from_Sn_to_its_4_nearest_O_Å": [2.012, 2.011, 2.012, 2.014, 2.02], "mean_distance_from_an_empty_site_of_In_to_its_neighbours_Å": [2.28, 2.296, 2.312, 2.327, 2.341]}, "barrier_eV": [2.592, 2.681, 2.766, 2.648, 2.535]}, "uniaxial_stress_along_[1 1 0]_unless_another_is_named": {"strain_%": [-1.0, 0.0, 1.0], "stress_GPa": [-1.76, 0.0, 1.7], "volume_change_per_unit_strain": 0.34, "lowest_form": {"direction": ["[1 -1 0]", null, "[1 1 0]"], "mean_distance_from_Sn_to_its_6_nearest_O_Å": [2.095, 2.098, 2.099], "mean_distance_from_an_empty_site_of_In_to_its_neighbours_Å": [2.448, 2.452, 2.462]}, "saddle": {"direction": ["[0 1 -1]", null, "[1 0 1]"], "mean_distance_from_Sn_to_its_4_nearest_O_Å": [2.013, 2.012, 2.019], "mean_distance_from_an_empty_site_of_In_to_its_neighbours_Å": [2.306, 2.312, 2.314]}, "barrier_eV": [2.727, 2.766, 2.753]}}, "run_times": ["r²SCAN relaxation and search for lower states of the perfect supercell, in the DFT code (160 atoms): 91 s on 16 vCPUs (AMD EPYC).", "r²SCAN relaxation and search for lower states, in the DFT code (159 atoms): 207 s on 16 vCPUs (Intel Xeon).", "r²SCAN relaxations and searches for lower states under strain of the perfect supercell, in the DFT code, 7 runs (160 atoms): 141 to 301 s each on 16 vCPUs (AMD EPYC).", "r²SCAN relaxations and searches for lower states under strain, in the DFT code (159 atoms): 632 s on 16 vCPUs (AMD EPYC).", "r²SCAN saddle search and search for lower states, in the DFT code (159 atoms): 778 s on 16 vCPUs (AMD EPYC).", "r²SCAN saddle searches and searches for lower states under strain, in the DFT code (159 atoms): 933 s on 16 vCPUs (AMD EPYC).", "HSE06 relaxation and search for lower states of the perfect supercell, in the DFT code (160 atoms): 33 s on one H200.", "HSE06 relaxation and search for lower states, in the DFT code (159 atoms): 36 s on one H200.", "HSE06 saddle search and search for lower states, in the DFT code (159 atoms): 34 s on one H200.", "PBEsol relaxation and search for lower states of the perfect supercell, in the DFT code (160 atoms): 94 s on 8 vCPUs (AMD EPYC).", "PBEsol relaxation and search for lower states, in the DFT code (159 atoms): 186 s on 8 vCPUs (Intel Xeon).", "PBEsol saddle search and search for lower states, in the DFT code (159 atoms): 237 s on 8 vCPUs (Intel Xeon)."]}